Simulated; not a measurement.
{"formula": "SrCaCo(PO4)2", "space_group": "P-1", "property": "orbital make-up of the electronic states", "method": {"name": "r²SCAN+U (U = 2.3 eV on Co), with Löwdin's projections of the states", "program": "our DFT code", "known_error": "In our tests on eleven compounds of Cr to Ni, VASP's U, which acts on other orbitals than our DFT code's, gave the d states 1 to 9 points more of the valence edge, in one made the lowest empty state another band's, and moved the d states' centre up by up to 0.4 eV and the anion's p down by up to 0.6 in the five where those were compared, while another choice of orbitals often changes a share by 10 to 60% of itself."}, "notes": ["Our DFT code projects the states on free atoms' orbitals, made orthogonal by Löwdin's method, and our own script averages over energy, so counts and shares are approximate.", "A shell's centre is the mean energy of the middle 80% of its filled states, over all its element's atoms, and its marks are the means around their 10% and 90% points. Its count includes its share of the bonds, so a formally empty shell has one too.", "What a shell has below the lowest energy that is counted, as in the 2s bands of N, O and F, is left out, so its count can be short.", "Energies are from the valence-band top, and states are counted down to −12 eV. A shell may have gaps between its marks, so its centre is a mean and needn't be a level. Weight in a distant band can pull a mark far out, and the centre too.", "The U lowers the filled states of the shell that it acts on and raises the empty ones, so these figures depend on its size.", "The shares of the highest filled and the lowest empty state are means over any states that are degenerate with them. Those within 0.3 eV can differ, since a flatter band nearby can outweigh that state.", "The rest of the states lies in shells that aren't named, such as most elements' outer s, or in no orbital, as between the atoms. Most metals' empty p shells aren't projected on, so their neighbours' counts and shares take in part of that weight.", "The empty d shells of Sr and Ca are projected on for the shares, and not for the counts.", "The d shells of Sr and Ca are wide enough to take in part of the neighbours' states, so their weight in the filled states can be too high.", "The remaining notes are on the crystal's structure and ground state.", "In our tests on oxides, the gap in r²SCAN with a U missed measured ones by 0.5 eV on average, and was about as often too wide as too narrow.", "r²SCAN+U can choose the wrong magnetic order, or give one to a crystal that really has none."], "caution": "The crystal's structure or ground state is in some doubt; see the notes after the results.", "structure": {"cell": {"a": 5.607, "b": 6.901, "c": 9.411, "alpha": 109.17, "beta": 101.04, "gamma": 99.08}, "sites": [["Sr", "2i", 0.24, 0.1914, 0.4391], ["Ca", "2i", 0.5066, 0.416, 0.1604], ["Co", "2i", 0.1361, 0.8477, 0.0629], ["P", "2i", 0.1088, 0.5816, 0.2785], ["P", "2i", 0.3354, 0.0374, 0.7993], ["O", "2i", 0.0681, 0.4126, 0.1134], ["O", "2i", 0.1184, 0.454, 0.6579], ["O", "2i", 0.122, 0.9683, 0.87], ["O", "2i", 0.1565, 0.8001, 0.2661], ["O", "2i", 0.2344, 0.9959, 0.6279], ["O", "2i", 0.3459, 0.554, 0.3778], ["O", "2i", 0.4592, 0.0884, 0.1807], ["O", "2i", 0.4687, 0.2719, 0.8986]], "relaxed_in": "r²SCAN+U (U = 2.3 eV on Co)", "starting_structure": "a calculated one from the Materials Project"}, "values": {"filled_shells": {"Co 3d": {"electrons_per_atom": 7.2, "centre_eV": -2.41, "lower_mark_eV": -5.2, "upper_mark_eV": -0.2}, "P 3p": {"electrons_per_atom": 1.0, "centre_eV": -5.37, "lower_mark_eV": -6.2, "upper_mark_eV": -3.0}, "O 2p": {"electrons_per_atom": 5.1, "centre_eV": -3.11, "lower_mark_eV": -6.3, "upper_mark_eV": -0.9}}, "shares_within_0.3_eV_of_the_valence_band_top_percent": {"Co 3d": 60, "O 2p": 38, "the rest": 1}, "shares_within_0.3_eV_of_the_conduction_band_bottom_percent": {"Co 3d": 92, "O 2p": 5, "Sr 4d": 1, "Ca 3d": 1, "the rest": 2}, "shares_of_the_highest_filled_state_percent": {"Co 3d": 58, "O 2p": 40, "the rest": 1}, "shares_of_the_lowest_empty_state_percent": {"Co 3d": 92, "O 2p": 4, "Sr 4d": 1, "Ca 3d": 1, "the rest": 2}}, "ground_state": {"method": "r²SCAN+U", "program": "our DFT code", "energy_above_hull_meV_per_atom": 18, "magnetic_order": "antiferromagnetic"}, "notes_on_the_results": {"notes": ["The remaining notes are on the crystal's structure and ground state.", "The electrons with a U may settle in several states, and this is the lowest that a search found in this cell."]}, "run_times": {"this_property": ["Our DFT code, r²SCAN+U single point with density of states, 2 runs (52 atoms, 36 k-points, 7×7×7 k-mesh for the density of states, spin-polarised): 5.3 to 6.7 min each on 16 vCPUs (AMD EPYC).", "Of these, the runs added for the analysis of the shells (methods run: r²SCAN+U) used 85 vCPU-minutes.", "Of these, the runs added for the analysis of the band edges (methods run: r²SCAN+U) used 1.8 vCPU-hours.", "A calculation may also rest on runs that weren't added for it."]}}